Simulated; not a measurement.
{"formula": "Ta2WTe2Se4", "space_group": "P3m1", "property": "Bader charges", "method": {"name": "r²SCAN+rVV10, with Bader's analysis of the density", "program": "our DFT code", "known_error": "In our tests on over 100 crystals, our DFT code's and VASP's mean charges of an element differed by 0.01 e in the median, and by about 0.3 e at most, in perchlorates, where our DFT code's match a calculation with all the electrons."}, "notes": ["A Bader charge is not an oxidation state: in a salt it's usually smaller, and in an alloy it also counts how the atoms share the space.", "Our own script averages the atoms' charges, and gives any maximum of the density on a bond between two like atoms of a non-metal or metalloid to those atoms.", "Electrons between the atoms, as in an electride, count as an atom's unless the density has a maximum there.", "The values leave out spin–orbit coupling.", "The remaining notes are on the crystal's structure and ground state.", "The magnetic orders were compared without spin–orbit coupling, which is strong on Ta, and can change which is lowest.", "r²SCAN+rVV10 can give a metal moments that are too large, or that the real one lacks, and can choose the wrong order."], "caution": "The crystal's structure or ground state is in some doubt; see the notes after the results.", "structure": {"cell": {"a": 3.479, "c": 20.732}, "sites": [["Ta", "1a", 0, 0, 0], ["Ta", "1b", "1/3", "2/3", 0.3131], ["W", "1a", 0, 0, 0.6411], ["Te", "1b", "1/3", "2/3", 0.553], ["Te", "1b", "1/3", "2/3", 0.7291], ["Se", "1a", 0, 0, 0.2332], ["Se", "1a", 0, 0, 0.3931], ["Se", "1b", "1/3", "2/3", 0.0799], ["Se", "1b", "1/3", "2/3", 0.9199]], "relaxed_in": "r²SCAN+rVV10", "starting_structure": "a calculated one from the Alexandria database"}, "values": {"mean_charges_e": {"Ta": 1.65, "W": 0.71, "Te": -0.33, "Se": -0.84}, "mean_basin_volumes_Å3": {"Ta": 14.1, "W": 16.5, "Te": 30.8, "Se": 27.8}}, "ground_state": {"method": "r²SCAN+rVV10", "program": "our DFT code", "energy_above_hull_meV_per_atom": 22, "magnetic_order": "ferromagnetic", "kind_of_order_is_decided_in_this_method": false}, "notes_on_the_results": {"notes": ["The remaining notes are on the crystal's structure and ground state.", "The magnetic order is undecided, since the lowest states are too close to rank with confidence."]}, "run_times": {"this_property": ["Our DFT code, r²SCAN+rVV10 single point with Bader charges (9 atoms, 450 k-points, spin-polarised): 82 s on 16 vCPUs (AMD EPYC)."]}}